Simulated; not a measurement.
{"what": "The passage of one Cd atom through monolayer h-BN with a single B vacancy whose 3 rim atoms are replaced by O.", "series": ["Metals through monolayer h-BN with a single B vacancy whose 3 rim atoms are replaced by O (the metal changes)", "Cd through openings in monolayer h-BN (the opening changes)"], "method": "Plane-wave PAW DFT in our DFT code, with a smooth cutoff about 540 eV, Gaussian smearing of 0.01 eV, a dipole correction and a search for lower electronic states at each minimum and top. Structures, and every value that names no other method, are from r²SCAN+rVV10 on Γ alone, at its own lattice constant. The values of HSE06+rVV10, rev-vdW-DF2, RPBE are single points at those structures, and not their own minima or saddles. HSE06's rVV10 has our DFT code's own fitted damping. RPBE has no dispersion. The periodic cell is neutral, with one guest, and the sheet free-standing, with no substrate, metal film or field. Energies are static, with no zero-point or thermal terms, and with collinear spin and no spin–orbit coupling.", "search": "The learned potential PET-MAD-S 1.6 proposed the structures: it dropped the atom on up to ten spots of each face (or of one, where they're alike) and put it at 16 random places in the sheet, all within 2.3 Å of the defect's middle, and relaxed 7 ways through, of which 2 had their minima relaxed in DFT. The minima and tops given here were then relaxed in r²SCAN+rVV10, with every atom free and the cell fixed, the tops by a climbing elastic band. The atom was also dropped into the widest channel in r²SCAN+rVV10 itself. The path is the lowest over all those hops, which may be joined through copies by symmetry. Hops that looked far lower than the highest weren't climbed. No path was tried on which the atom stays behind in place of one of the sheet's, so a lower route may exist.", "lab_check": "The barriers are unchecked, as we found no measured one for a metal's passage through a known opening. Against related measurements, mostly on supported sheets or bulk crystals, r²SCAN+rVV10 missed two of our marks. Taking a top under the free atom's energy plus 0.3 eV as passable, it gave 4 of 5 reported outcomes (3 of them inferred with DFT's help), but not the only one that was blocked, Au at bilayer silica. For K on graphene it gave a binding 46% (0.46 eV) stronger, and a height just over 7% lower, than those on graphite, against marks of 25% and 7%. It met our marks on 6 bond lengths in graphene's holes (1.2% off on average; 4 are EXAFS fits of N-doped carbon powders) and on adatoms' sites and magnetism (5 of 6 right, but not Co's site).", "known_errors": "The search can miss a lower path or minimum. A second one, with other random starts and twice the effort, moved 5 of 58 random cases' barriers by over 0.1 eV: one down by 0.4 eV (53%), and four up by 8 to 14%. Another learned potential led DFT to a barrier over 0.1 eV lower in 2 of 27 (by 4 to 5%), and to such a deeper minimum in 1 of 28 (by 7% of its binding). Cells about twice as large moved 10 barriers by 0.05 eV on average (1.5% of their mean, but 45% of the smallest), and their binding energies by up to 7%, though the cases that depend most on the k-mesh weren't among them. In 4 cases VASP, on the same structures, differed by up to 0.02 eV in the barrier (at most 8%) and up to 0.13 eV in the binding energy (29% of that one).", "definitions": "A minimum counts if the guest has pulled none of the sheet's atoms from its place and lies within 3.1 Å of the defect's axis, or else only where no other was found. A landing is the lowest such one that an atom dropped from that side relaxed into, which can lie within the sheet, or at which the proposed paths stopped at over 0.5 Å from the middle on that side, if the way from there has the same top. A barrier is the path's top over that landing, so it leaves out the energy to get away again afterwards. The binding energy is the free atom's and the empty sheet's, less that of the deepest minimum that counts, which needn't lie on the path. A height is over the sheet's middle plane, as that lies about the atom. The solid metal is hcp Cd.", "empty_sheet": {"cell": "O3B35N33", "unstrained_lattice_constant_A": 2.499, "faces_are_alike": true, "widest_straight_channel_radius_to_the_nuclei_A": 1.54, "buckling_A": 0.01, "cell_moment_muB": {"r²SCAN+rVV10": 0.0, "HSE06+rVV10": 0.0, "rev-vdW-DF2": 0.0, "RPBE": 0.0}, "highest_filled_and_lowest_empty_level_from_the_upper_vacuum_eV": {"r²SCAN+rVV10": [-6.14, -0.83], "HSE06+rVV10": [-6.69, -1.02]}, "about": "This is the lowest form that was found from starts near the plain cut. One whose atoms have hopped to other sites could be lower.", "largest_move_as_the_opening_relaxed_A": 0.1}, "free_atom_moment_muB": {"r²SCAN+rVV10": 0.0, "HSE06+rVV10": 0.0, "rev-vdW-DF2": 0.0, "RPBE": 0.0}, "energies": {"barrier_from_above_eV": {"r²SCAN+rVV10": 4.52, "HSE06+rVV10": 4.71, "rev-vdW-DF2": 4.74, "RPBE": 4.86}, "binding_energy_eV": {"r²SCAN+rVV10": 0.22, "HSE06+rVV10": 0.17, "rev-vdW-DF2": 0.13, "RPBE": -0.19}, "top_over_the_free_atom_eV": {"r²SCAN+rVV10": 4.31, "HSE06+rVV10": 4.54, "rev-vdW-DF2": 4.61, "RPBE": 5.05}, "deepest_minimum_over_the_solid_metal_eV": {"r²SCAN+rVV10": 1.11}, "top_over_the_solid_metal_eV": {"r²SCAN+rVV10": 5.64}, "deepest_minimum_over_an_adatom_on_the_perfect_sheet_eV": {"r²SCAN+rVV10": -0.04, "HSE06+rVV10": -0.01, "rev-vdW-DF2": 0.0, "RPBE": 0.07}, "top_over_an_adatom_on_the_perfect_sheet_eV": {"r²SCAN+rVV10": 4.48, "HSE06+rVV10": 4.7, "rev-vdW-DF2": 4.74, "RPBE": 4.93}}, "agreement": {"barrier_from_above": "The 4 functionals span 0.34 eV (8% of r²SCAN+rVV10's value), and agree on the sign.", "binding_energy": "The 4 functionals span 0.41 eV (186% of r²SCAN+rVV10's value), and differ in sign.", "top_over_the_free_atom": "The 4 functionals span 0.74 eV (17% of r²SCAN+rVV10's value), and agree on the sign."}, "rates": {"about": "log₁₀ of the passages a second of an atom at the upper landing, by Arrhenius's law with an assumed, and not calculated, attempt frequency of 10¹³ per second. It leaves out getting away on the far side, and the atom's leaving by easier ways.", "at_100_C": {"r²SCAN+rVV10": -48.0, "HSE06+rVV10": -50.6, "rev-vdW-DF2": -51.0, "RPBE": -52.6, "spread_in_decades": 4.6}, "at_400_C": {"r²SCAN+rVV10": -20.8, "HSE06+rVV10": -22.3, "rev-vdW-DF2": -22.5, "RPBE": -23.4, "spread_in_decades": 2.5}}, "landing_from_above": {"height_A": 2.85, "nearest_neighbours_A": {"O": [3.24, 3.25, 3.25]}, "guest_hirshfeld_moment_muB": 0.0, "guest_bader_charge_e": 0.04, "largest_move_of_a_sheet_atom_A": 0.01, "cell_moment_muB": {"r²SCAN+rVV10": 0.0, "HSE06+rVV10": 0.0, "rev-vdW-DF2": 0.0, "RPBE": 0.0}, "highest_filled_and_lowest_empty_level_from_the_upper_vacuum_eV": {"r²SCAN+rVV10": [-5.39, -1.07], "HSE06+rVV10": [-5.54, -1.16]}}, "top_of_the_path": {"height_A": -0.04, "nearest_neighbours_A": {"B": [2.07, 2.28], "O": [2.13]}, "guest_hirshfeld_moment_muB": 0.0, "guest_bader_charge_e": 0.76, "sheet_bonds_opened": ["B–O from 1.37 to 3.41 Å"], "largest_move_of_a_sheet_atom_A": 2.51, "cell_moment_muB": {"r²SCAN+rVV10": 0.0, "HSE06+rVV10": 0.0, "rev-vdW-DF2": 0.0, "RPBE": 0.0}, "highest_filled_and_lowest_empty_level_from_the_upper_vacuum_eV": {"r²SCAN+rVV10": [-5.1, -1.67], "HSE06+rVV10": [-5.63, -1.51]}, "energy_of_bending_the_sheet_alone_eV": 6.97}, "path": {"about": "From above to below, in r²SCAN+rVV10. Energies count from the landing from above, and the images' include the smearing's entropy.", "steps": [{"minimum_eV": 0.0, "height_A": 2.85, "nearest_neighbours_A": {"O": [3.24, 3.25, 3.25]}}, {"hop": "climbed", "top_eV": 4.28, "images_height_A": [2.85, 3.13, 3.35, 3.2, 2.62, 2.29, 1.78, 1.38], "images_eV": [0.0, 0.03, 0.08, 0.29, 2.85, 4.28, 4.12, 4.07], "images_cell_moment_muB": [0, 0, 0, 0, 0, 0, 0, 0]}, {"minimum_eV": 4.07, "height_A": 1.38, "nearest_neighbours_A": {"O": [2.12], "B": [2.23]}}, {"hop": "climbed", "top_eV": 4.52, "images_height_A": [1.38, 1.18, -0.04, -0.98, -1.51, -1.96, -2.54, -2.78, -2.85], "images_eV": [4.07, 4.14, 4.52, 4.2, 3.7, 1.22, 0.3, 0.06, 0.0], "images_cell_moment_muB": [0, 0, 0, 0, 0, 0, 0, 0, 0]}, {"minimum_eV": 0.0, "height_A": -2.85, "nearest_neighbours_A": {"O": [3.24, 3.25, 3.25]}}], "crosses_this_far_from_the_axis_A": 0.8, "higher_paths_tops_eV": [7.27]}, "structures": {"about": "Cartesian positions in Å, from r²SCAN+rVV10, of the guest and of 24 of the sheet's atoms about its way.", "cell": [[14.996, 0.0, 0.0], [-7.498, 12.987, 0.0], [0.0, 0.0, 14.0]], "empty": ["O 1.34 -0.77 0.00", "B -1.22 2.17 0.00", "O 0.00 1.54 0.00", "N -1.25 3.62 0.00", "B 1.27 -2.14 0.00", "N 2.51 -2.89 0.00", "B 2.49 -0.03 0.00", "N 3.76 -0.73 0.00", "B 1.22 2.17 0.00", "N 2.46 1.42 0.00", "B 0.00 4.34 0.00", "N 1.25 3.62 0.00", "B 3.76 -2.17 0.00", "B 5.00 0.00 0.00", "B 3.72 2.15 0.00", "N -3.76 -0.73 0.00", "B -3.76 -2.17 0.00", "N -2.51 -2.89 0.00", "B -2.49 -0.03 0.00", "O -1.34 -0.77 0.00", "N -2.46 1.42 0.00", "B 0.00 -4.30 0.00", "B -1.27 -2.14 0.00", "N 0.00 -2.84 0.00"], "landing_from_above": ["Cd 0.01 -0.01 2.85", "O 1.34 -0.77 -0.01", "B -1.22 2.18 0.00", "O 0.00 1.54 0.00", "N -1.25 3.62 0.00", "B 1.27 -2.14 0.00", "N 2.51 -2.89 0.00", "B 2.49 -0.03 0.00", "N 3.76 -0.73 0.00", "B 1.22 2.18 0.00", "N 2.46 1.42 0.00", "B 0.00 4.34 0.00", "N 1.25 3.62 0.00", "B 3.76 -2.17 0.00", "B 5.00 0.00 0.00", "B 3.72 2.15 0.00", "N -3.76 -0.73 0.00", "B -3.76 -2.17 0.00", "N -2.51 -2.89 0.00", "B -2.49 -0.03 0.00", "O -1.34 -0.77 -0.01", "N -2.46 1.42 0.00", "B 0.00 -4.30 0.00", "B -1.27 -2.14 0.00", "N 0.00 -2.84 0.00"], "top_of_the_path": ["Cd 0.72 -0.37 0.44", "O 2.03 -0.23 2.34", "B -1.23 2.19 0.26", "O 0.01 1.63 0.60", "N -1.25 3.62 0.15", "B 1.20 -2.26 -0.27", "N 2.46 -2.90 -0.06", "B 2.76 0.13 1.33", "N 3.77 -0.72 0.59", "B 1.30 2.27 0.57", "N 2.52 1.53 0.69", "B 0.00 4.35 0.15", "N 1.26 3.66 0.27", "B 3.70 -2.13 0.24", "B 4.99 -0.01 0.32", "B 3.75 2.19 0.35", "N -3.78 -0.75 -0.22", "B -3.79 -2.19 -0.33", "N -2.55 -2.93 -0.47", "B -2.52 -0.06 -0.18", "O -1.39 -0.83 -0.38", "N -2.43 1.39 0.04", "B -0.03 -4.39 -0.45", "B -1.31 -2.23 -0.48", "N -0.05 -2.95 -0.52"]}, "run_times": ["relaxation with r²SCAN+rVV10 in our DFT code (2 atoms): 4 s on 8 vCPUs (AMD EPYC).", "starting structures, relaxed by the learned potential PET-MAD-S 1.6 (71 atoms): 59 s on 4 vCPUs (AMD EPYC).", "r²SCAN+rVV10 relaxations in our DFT code, with searches for lower electronic states, 10 runs (71 to 72 atoms): 30 to 456 s each on 16 vCPUs (AMD EPYC, Intel Xeon).", "a search for resting places and paths, by the learned potential PET-MAD-S 1.6 (72 atoms): 1,013 s on 8 vCPUs (AMD EPYC).", "r²SCAN+rVV10 climbing elastic band in our DFT code, with a search for lower electronic states at its top, 3 runs (72 atoms): 260 to 1,020 s each on 16 vCPUs (AMD EPYC, Intel Xeon).", "single points in our DFT code, with searches for lower electronic states, by r²SCAN+rVV10, rev-vdW-DF2, RPBE, 4 runs (1 to 72 atoms): 30 to 100 s each on 16 vCPUs (AMD EPYC).", "HSE06+rVV10 single point in our DFT code, started from r²SCAN+rVV10's, with searches for lower electronic states, 3 runs (1 to 72 atoms): 18 to 30 s each on one H100.", "single points in our DFT code, with searches for lower electronic states, by r²SCAN+rVV10 (71 atoms): 72 s on 16 vCPUs (Intel Xeon).", "HSE06+rVV10 single point in our DFT code, started from r²SCAN+rVV10's, with searches for lower electronic states (71 atoms): 20 s on one H200.", "r²SCAN+rVV10 relaxation of the solid metal in our DFT code (2 atoms): 16 s on 8 vCPUs (Intel Xeon)."]}